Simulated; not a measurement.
{"formula": "CaMgNi", "space_group": "P-62m", "property": "orbital make-up of the electronic states", "method": {"name": "r²SCAN, with Löwdin's projections of the states", "program": "our DFT code", "known_error": "In our tests on 61 crystals, our DFT code and VASP agreed within 0.05 eV on a centre and 1 point on a share nine times in ten, but another choice of orbitals often changes a share by 10 to 60% of itself, and typically moves a centre by 0.1 eV, or by 0.3 for an early metal's d and 0.7 for a metal's p."}, "notes": ["Our DFT code projects the states on free atoms' orbitals, made orthogonal by Löwdin's method, and our own script averages over energy, so counts and shares are approximate.", "A shell's centre is the mean energy of the middle 80% of its filled states, over all its element's atoms, and its marks are the means around their 10% and 90% points. Its count includes its share of the bonds, so a formally empty shell has one too.", "Energies are from the Fermi level, and states are counted down to −12 eV. A shell may have gaps between its marks, so its centre is a mean and needn't be a level. Weight in a distant band can pull a mark far out, and the centre too.", "Densities of states are of both spins, and are converged to about 5%, except beside narrow peaks and in dips. Those at the Fermi level are averaged over about 0.1 eV, so beside a steep edge they take in its tail.", "The empty d shell of Ca is projected on for the shares, and not for the counts.", "The d shell of Ca is wide enough to take in part of the neighbours' states, so its weight at the Fermi level can be too high."], "caution": "Some of these results are doubtful; see the notes after them.", "values": {"filled_shells": {"Ni 3d": {"electrons_per_atom": 9.2, "centre_eV": -1.3, "lower_mark_eV": -1.8, "upper_mark_eV": -0.9}}, "states_at_the_fermi_level_per_eV_per_atom": 0.42, "mean_states_per_eV_per_atom_in_ranges_from_the_fermi_level": {"−1.5 to 0 eV": 1.87, "−0.3 to 0 eV": 0.37, "0 to 0.3 eV": 0.47, "0 to 1.5 eV": 0.62}, "shares_at_the_fermi_level_percent": {"Ni 3d": 27, "Ca 3d": 22, "the rest": 52}, "states_at_the_fermi_level_per_eV_per_atom_of_its_element": {"Ca 3d": 0.27, "Ni 3d": 0.33}}, "structure": {"cell": {"a": 7.245, "c": 4.139}, "sites": [["Ca", "3f", 0.4137, 0, 0], ["Mg", "3g", 0.7577, 0, 0.5], ["Ni", "1a", 0, 0, 0], ["Ni", "2d", "1/3", "2/3", 0.5]], "relaxed_in": "r²SCAN", "starting_structure": "a calculated one from the Alexandria database"}, "ground_state": {"method": "r²SCAN", "program": "our DFT code", "energy_above_hull_meV_per_atom": 77, "magnetic_order": "none"}, "notes_on_the_results": {"notes": ["Within 1.5 eV of the Fermi level the density of states, per eV and atom and averaged over about 0.1 eV, is highest (5.94) at −1.20 eV. It stays above half of that from −1.48 to −1.02 eV. Within 1.5 eV of the Fermi level it is lowest (0.34) at −0.25 eV.", "The rest of the states lies in shells that aren't named, such as most elements' outer s, or in no orbital, as between the atoms. At the Fermi level it is so large that the named shells are a poor description. Most metals' empty p shells aren't projected on, so their neighbours' counts and shares take in part of that weight.", "The remaining notes are on the crystal's structure and ground state.", "Another structure of this formula, one built by analogy with a form of CaMgPd, in space group Pnma, lies 9 meV per atom below the crystal."]}, "run_times": {"this_property": ["Our DFT code, r²SCAN single point with density of states, 2 runs (9 atoms, 324 k-points, 1,936-point k-mesh for the density of states): 22 to 23 s each on 16 vCPUs (AMD EPYC).", "Of these, the runs added for the analysis of the shells (methods run: r²SCAN) used 5.9 vCPU-minutes.", "Of these, the runs added for the analysis of the Fermi level (methods run: r²SCAN) used 6.1 vCPU-minutes.", "A calculation may also rest on runs that weren't added for it."]}}